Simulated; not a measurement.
{"formula": "Cu2CdGeTe4", "space_group": "I-42m", "property": "point defect", "of": {"defect": "Al on Ge's site"}, "method": {"name": "r²SCAN+rVV10 supercell at one k-point, searched from several starting structures in PBEsol, corrected for its size, and set against HSE06's band edges", "program": "VASP 6.6.1, with our DFT code for the band edges and the permittivity, and pydefect 0.10.1 for the correction", "known_error": "Twenty-four acceptors' levels were 0.26 eV from measured ones on average, and mostly too deep; formation energies were 0.5 eV off for Schottky and Frenkel pairs, nearly all in halides, and a like calculation of neutral oxygen vacancies was 0.8 eV off."}, "notes": ["Only the nearest neighbours are listed, so longer bonds may be left out.", "The remaining notes are on the crystal's structure and ground state.", "r²SCAN+rVV10 puts Cu's and Ag's filled d levels too high, so such a compound's gap is typically 0.6 to 1.1 eV too narrow, and can close.", "With spin–orbit coupling a gap in r²SCAN+rVV10 is usually too narrow, so it needn't be nearer the real one than the gap without."], "caution": "Some of these results are doubtful; see the notes after them.", "structure": {"cell": {"a": 6.151, "c": 11.914}, "sites": [["Cu", "4d", 0, 0.5, 0.25], ["Cd", "2a", 0, 0, 0], ["Ge", "2b", 0, 0, 0.5], ["Te", "8i", 0.2359, 0.2359, 0.3623]], "relaxed_in": "r²SCAN+rVV10", "starting_structure": "a calculated one from the Materials Project"}, "values": {"host_band_gap_eV": 0.68, "stable_charges": [0, -1], "transition_levels": [{"charges": "0/-1", "above_valence_band_eV": 0.04, "below_conduction_band_eV": 0.65, "kind": "shallow acceptor"}], "formation_energy_with_fermi_level_at_valence_band_top_eV": {"0": 0.48, "-1": 0.51}, "formation_energy_with_fermi_level_in_mid_gap_eV": 0.17, "growth_for_these_energies": {"favours_the_defect": "most", "chemical_potentials_from_elements_at_0_K_eV": {"Al": -1.22, "Ge": 0.0}, "in_equilibrium_with": ["the phases into which the crystal would decompose, in its place", "elemental Ge", "solid CdTe from the Materials Project", "solid Cu₃GeTe₄ (structure by analogy)", "solid CdAl₂Te₄ from the Materials Project"]}}, "ground_state": {"method": "r²SCAN+rVV10", "program": "our DFT code", "energy_above_hull_meV_per_atom": 13, "magnetic_order": "none"}, "notes_on_the_results": {"notes": ["Charges from +1 to −1 were calculated, in a supercell of 48 atoms whose images lie 11.4 Å apart. There, at one mean-value k-point, away from Γ, VASP relaxed six defect structures with PBEsol, and then, with r²SCAN+rVV10, the best at each charge that the defect held. A relaxation stops, often at its first step in the second functional, once it is predicted to gain under 4 meV more in the first or 8 meV in the second, and that gain is counted. One that runs out of steps may have up to 50 meV left. The size correction (after Kumagai and Oba) uses a static permittivity of 13.0 to 13.9 by axis, from our DFT code's perturbation theory with r²SCAN. That functional gives this crystal a direct gap of only 0.22 eV, so the permittivity is a rough one, from a coarse k-mesh that avoids the points of high symmetry.", "Aligned by the mean electrostatic potential, HSE06's valence-band top lies 0.39 eV below r²SCAN+rVV10's, and its conduction-band bottom 0.13 eV above r²SCAN+rVV10's, whose gap is 0.16 eV with the supercell's settings. Spin–orbit coupling is left out, and may narrow that gap by up to a few tenths of an eV. Unless it is said below, a deep level stays put while those edges move, so its depth changes by that edge's shift.", "The level (0/−1) is shallow: no deeper state of its hole was found by a search that began in PBEsol, and a hydrogen-like model with a calculated band mass of 0.49 free-electron masses binds it by roughly 0.037 eV.", "At a charge of −1, it has 4 Te at 2.61 Å, where Ge had 4 Te at 2.63 Å.", "These energies put the crystal 13 meV per atom above its competing phases of other formulas, which is within the functional's error, so it is taken as level with them, which narrows the chemical potentials' range or fixes them.", "With the Fermi level less than 0.17 eV below the conduction-band bottom its energy is below zero, so it would form until it had pushed the Fermi level back."]}, "run_times": {"this_property": ["Our DFT code, r²SCAN single point, 2 runs (8 atoms): 18 s (75 k-points) and 19 s (200 k-points) on 4 vCPUs (Intel Xeon).", "Our DFT code, r²SCAN single point with band energies, 5 runs (8 atoms): from 10 s (5×5×5 k-mesh, bands at 7 k-points) to 24 s (75 k-points, bands at 4 k-points) on 4 vCPUs, summing to 88 s.", "Our DFT code, HSE06 single point with band energies, 2 runs (8 atoms, 75 k-points): 49 s (bands at 3 k-points) and 61 s (bands at 1 k-point) on 16 vCPUs.", "Our DFT code, HSE06 single point (8 atoms, 75 k-points): 29 s on 16 vCPUs (AMD EPYC).", "Our DFT code, r²SCAN DFPT permittivity and Born charges with their ground state (8 atoms, 32 k-points): 5.6 min on 4 vCPUs (AMD EPYC 9R45).", "Our DFT code, r²SCAN DFPT Γ-point phonons with their ground state (8 atoms, 32 k-points): 66 min on 4 vCPUs (AMD EPYC 7R43).", "pydefect, finite-size charge corrections, 5 runs: 2 to 3 s each on 4 vCPUs, summing to 11 s.", "Its runs, timed or not, include those on the perfect crystal, and any on an element, but not those behind its hull of competing phases."]}}